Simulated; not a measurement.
{"film": "amorphous In–Ga–Zn oxide (In:Ga:Zn = 2:1:2)", "defect": "an added H₂ molecule", "series": "H₂ molecules in amorphous In–Ga–Zn oxide (In:Ga:Zn = 2:1:2), from site to site", "method": "Plane-wave PAW DFT in our DFT code, at the one k-point (¼, ¼, ¼) and at the film's own fixed lattice. r²SCAN found the structures, with the middle of a smooth cutoff at 330 eV in the searches and then at 540 eV. HSE06, DD-PBE0 and HISS are single points at those structures, at 510 eV. DD-PBE0 has 1/ε∞ = 0.265 of exact exchange, by the film's calculated ε∞, and HISS is a double range-separated hybrid. An even number of electrons was relaxed without spin, and then tested for a lower magnetic state in r²SCAN, but in the hybrids only at saddles with a narrow gap. \"HSE06, relaxed\" is no single point, but has each structure converged again in HSE06. At each charge DFT relaxed starting structures about the site, and for a full shell that stayed there a learned potential proposed more. The lowest form at the site was taken, which needn't be the lowest in the cell. Where hops were searched, it then settled, step by step, into any lower minimum that it reaches with its electrons kept, either over less than 0.2 eV or, if that minimum is no hop away, by a way no higher than its lowest hop. Values are for the settled form unless they say otherwise. Only intact H₂ was searched, and a split pair may lie lower. Its turning is treated as a harmonic vibration, which is crude in a wide void. A formation energy has the Fermi level at the conduction edge, counts O from ½O₂ and H from ½H₂ at rest, and has Kumagai and Oba's correction for a charge's images. A level (q/q′) is the Fermi level at which those charges tie. Levels are counted from the same method's conduction edge in the perfect cell, with its atoms at rest, so a negative one is in the gap and a positive one in the band. That edge is at Γ, from a 2×2×2 mesh. Electrons that spread over more than a quarter of the atoms are the band's, and give no value. Atoms' shares and charges, lengths and harmonic wavenumbers are r²SCAN's. A free energy adds the ideal gas and three modes for each atom that comes or goes, and no other change in the film's vibrations or edges. To see whether the glass itself had relaxed, each full shell's form was undone, with any missing O put back in the best of up to 25 holes. A form one hop away wasn't, and may include such a gain. It's the end of one of the lowest few hops, and others may end lower. In, Ga and Zn count as bonded to O within 2.65, 2.35 and 2.5 Å, and to H within 2.45, 2.2 and 2.25. A bond to O is broken or made if it passes that by 0.15 Å on both sides. Coordinates are in Å from the O, the vacant site, the H or the middle of two H.", "film's_making": "The film is modelled by 7 cubic, periodic and stoichiometric cells of 161 atoms, with no surface and no hydrogen of their own. A learned potential cooled each from a melt, at 10 K/ps from 1,900 to 700 K, at no pressure. 1 more of this film's cells was dropped for beginning to crystallise. r²SCAN relaxed the cells to zero pressure, though a cube keeps a shear stress of about 1 GPa, and aged them: it put a vacancy (neutral, and +2) or a proton at each O, or a hydride beside each metal atom, relaxed, undid that and relaxed again, and kept any form that was over 0.04 eV lower with no O–O or metal–metal bond. A wider search can still find lower ones. A sputtered or ALD film isn't made so, and its structure may differ.", "known_errors": "At 34 sites r²SCAN's search was repeated with twice the effort and another seed. Of their 60 forms, 49 kept their energy within 0.05 eV. Seven came out lower, by up to 0.4 eV (about 30% of r²SCAN's gap), and four higher, by up to 0.75. Forms in five compositions were relaxed again in cells eight times as large, in r²SCAN at the lower cutoff and with no new search. Some bare vacancies then gave their electrons to the band, and fell by 0.4 to 1.5 eV (30% of r²SCAN's gap or more), so the small cell can hold forms that a film wouldn't. They were all three neutral ones whose filled level lay within 0.3 eV of the conduction edge, three of 13 from there to 0.7, and seven of nine at +1 within 0.6, but none of 13 deeper forms. With electrons kept at the defect, 39 levels moved by 0.05 eV (root mean square; 4% of that gap), and 81 formation energies by 0.06, but 20 others, in which more than five atoms move over 0.5 Å, by 0.18 (15%). At the same structures, 16 r²SCAN levels differed in VASP by 0.04 eV, and 40 formation energies by 0.07 (root mean squares; 3 and 5% of the gap). From each method's conduction edge, 29 levels lay on average 0.57 eV higher in r²SCAN than in the RPA with G₀W₀'s edge, and 0.40 higher in HSE06 (19 and 14% of G₀W₀'s gap). DD-PBE0's and HISS's differed from the RPA's by 2 and 5% of it (root mean squares), though their gaps are 17% wider.", "lab_check": "We found no measured energy of H₂ in such a film, so that is unchecked. In crystalline ZnO, r²SCAN's harmonic H–H stretch was 1.4% under the one that measured lines imply.", "cell": {"atoms": "In28 Ga14 Zn28 O91", "side_Å": 12.62, "film's_density_g/cm³": 6.03}, "site": "cell 3, site 156, an O that was chosen beside its cell's widest void", "cell's_gap_eV": {"r²SCAN": 1.2, "HSE06": 2.32, "DD-PBE0": 3.15, "HISS": 3.23, "HSE06, relaxed": 2.36}, "charges": [{"charge": "0", "starting_structures": "33", "hydrogen_is": "one H on metal and a hydroxyl", "hydrogen": [{"nearest_O_Å": 1.023, "next_O_Å": 3.11, "between_those_O_Å": 3.6, "nearest_O's_metals": "Zn at 1.95 Å (4 O), Zn at 1.99 Å (4 O), Zn at 2.10 Å (4 O)", "other_H_Å": 1.264, "Bader_charge_e": 0.54}, {"nearest_O_Å": 2.284, "its_metals": "In at 1.90 Å (5 O)", "other_H_Å": 1.264, "Bader_charge_e": -0.48}], "from_the_chosen_site_Å": 1.33, "film's_change": {"furthest_move": "Zn by 0.39 Å", "bonds_broken": "1 Zn–O", "bonds_made": "1 Zn–O"}, "atoms_within_3.5_Å_xyz": "H 0.50 -0.02 0.38; H -0.50 0.02 -0.38; O 1.27 0.00 1.06; In -0.97 1.81 -0.83; Zn 0.21 0.28 2.72; Zn 2.25 -1.60 0.52; O -1.71 2.02 1.16; Zn 1.93 1.98 0.84; Ga -2.78 0.34 1.09; O 0.97 2.84 -0.76; O -1.66 -0.38 2.59; O -2.92 0.70 -0.87; Zn -1.97 -0.33 -2.41; O -0.73 1.18 -2.83; O -0.63 -2.95 0.94; Ga -2.04 -2.52 -0.10; O -1.80 -2.18 -1.86", "H's_wavenumbers_cm⁻¹": [2599, 1374, 1201, 1102, 915, 542], "formation_energy_eV": {"r²SCAN": 0.2, "HSE06": 0.25, "DD-PBE0": 0.24, "HISS": 0.26, "HSE06, relaxed": 0.24}, "to_add_for_a_free_energy_eV": {"for its H, against 0.05 bar of H₂": {"100 °C": 0.71, "250 °C": 0.96, "400 °C": 1.21}}}], "notes": ["At charge 0, it settled outside the places or the bonding that were searched, and the values are for where it went."], "note_on_the_runs": "A run of rough relaxations has up to four, with the time of all and the steps of the longest.", "run_times": ["rough r²SCAN relaxations of a search, in our DFT code, 12 runs (161 to 163 atoms): 42 to 651 s each on 8 vCPUs (AMD EPYC).", "relaxations with a learned potential, and not DFT (163 atoms): 6 s on one shared H100.", "r²SCAN relaxation and single point, in our DFT code, 3 runs (161 to 163 atoms): 175 to 232 s each on 8 vCPUs (AMD EPYC).", "single points in HSE06, DD-PBE0, HISS, with the search for lower states, in our DFT code, 2 runs (161 to 163 atoms): 40 to 58 s each on one H200.", "HSE06 relaxation and single point, in our DFT code, 2 runs (161 to 163 atoms): 19 to 21 s each on one H200.", "r²SCAN force constants by finite differences, in our DFT code (163 atoms): 398 s on 8 vCPUs (AMD EPYC).", "the molecule H₂ in each method, in our DFT code (2 atoms): 104 s on one H200.", "single points in r²SCAN, HSE06, DD-PBE0, HISS, with the search for lower states, in our DFT code (161 atoms): 119 s on one H200.", "single points in HSE06, with the search for lower states, in our DFT code (161 atoms): 34 s on one H200."]}